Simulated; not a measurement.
{"pair": "P–Ir", "atomic_numbers": [15, 77], "series": ["Short-range repulsion between P and another atom", "Short-range repulsion between Ir and another atom"], "about": "The energy of two neutral atoms as they're pushed together, over that of the separate atoms in the same method. It sets how an ion scatters and slows in plasma etching, sputtering and implantation. Each value is that of the lowest electronic state found with the nuclei at rest. A real collision can be too fast to stay in that state, and can eject electrons, and in a solid the neighbours change the last few eV.", "method": "All-electron calculations in PySCF, spin-unrestricted, with scalar relativity (spin-free X2C), Gaussian nuclei, density fitting and no spin–orbit coupling. The basis is Dyall's uncontracted all-electron triple-zeta one, to which we added even-tempered diffuse functions, and d and f functions in its gaps. It has no counterpoise correction. Of the functionals, r²SCAN is the main one, and only ωB97M-V has a term for dispersion.", "search": "At each distance r²SCAN searched the spins and the numbers of filled σ, π, δ and φ orbitals, in the like double-zeta basis, with real orbitals and the symmetry C2v. It moved one electron at a time, tried the neighbouring distances' configurations and orbitals, and tried opposite spins on the two atoms. The other methods ranked up to twelve of its configurations within 2 eV of its lowest, in that basis. Its own lowest few and each of theirs were then run in the triple-zeta basis, where each method gives its lowest. They all start from r²SCAN's orbitals, so they can miss a state that it puts higher or lacks, as where Hartree–Fock would part the two spins further, or slide into another of the same symmetry. No solution's stability was tested, so one may be a saddle point, and too high. For each free atom, up to eight within 2 eV were run in every method. A d-block atom was also run from every high-spin filling of its s and d orbitals, and of their hybrids. Under about 100 eV, Hartree–Fock then made a like search of its own for the pair, and gives the lower of its two results. MP2 and CCSD(T) weren't run on that search's states.", "correlated_methods": "CCSD(T) is unrestricted MP2 in the triple-zeta basis, plus the difference between CCSD(T) and MP2 in the double-zeta one, without its highest empty orbitals. For the pair it's the lowest over the configurations that are lowest in r²SCAN, ωB97M-V or MP2. A run with an amplitude over 0.6 has broken down, and isn't counted, for the pair or for an atom. CCSD(T) also needs the same Hartree–Fock determinant in both bases. So under 100 eV it isn't given where a jump in the difference between their MP2 correlation energies suggests otherwise, as at about 0.2% of points. MP2 and CCSD(T) correlate the outer 14 of the 92 electrons, and are given only at distances where a gap still lies between those and the rest. In MP2 tests of four heavy pairs that freeze shallow shells, that raised the repulsion by up to 4% at 20 to 110 eV, and by up to 16% at a few eV.", "formulas": "ZBL, Kr–C and Molière aren't calculations of this pair. They're the general screened Coulomb formulas that simulators of sputtering and implantation use, with the last two on Firsov's screening length, as in SDTrimSP's manual (Mutzke et al., report IPP 2019-02).", "numerical_checks": "A sample of 89 pairs was searched again, about twice as widely. Atoms with open d shells are the hardest to search, and there is one such atom in 39 of those pairs, and two in 14. Of the sample's 1845 distances, the second search was over 0.05 eV lower at 5 (at worst by 0.08 eV, for Mg–La at 2.2 Å, or 4% of its energy of 2.11 eV), and the first at 4 (at worst by 0.12 eV, for Br–Zr at 2 Å, or 7.1% of its energy of -1.67 eV). At 24 test geometries of 12 pairs, a much finer grid, exact integrals on the same density, and dropping fewer nearly dependent functions each moved r²SCAN's repulsion by at most 0.004 eV, and at most 0.7%.", "lab_check": "This sort of pair hasn't been checked against measurements, which we have only for pairs of noble gases. Pairs of noble gases missed our check against 26 curves of 14 pairs, which were fitted to the scattering of fast beams between 1954 and 1974, and mostly come from one review (Leonas, Sov. Phys. Usp. 15, 266 (1973)). At the middles of those curves, from 0.4 to 78 eV, r²SCAN's closest approach is off by a mean 5.4% (the mark was 5%, the signed mean is +3.7% and the worst 13%), CCSD(T)'s by 5.4% and the ZBL formula's by 9.7%. In its changes between pairs, of a mean 0.61 Å, r²SCAN is off by 21% (the mark was a third), with the right sign in 219 of the 222 over 0.1 Å.", "doubts": ["All the methods lack spin–orbit coupling, which is strong in Ir. In rough tests of six pairs with W, Pt, Pb or Bi (smeared r²SCAN without spin, in the double-zeta basis), it raised the repulsion by 8 to 48% at 2 to 5 eV, and moved it by up to 5% near 35 eV, and by at most 0.6% over 200 eV. So the last few eV are probably too low, and the free atom's spin needn't be the real one's."], "free_atoms_in_r²SCAN": {"P": {"spin": 3, "highest_filled_level_eV": -6.68}, "Ir": {"spin": 3, "highest_filled_level_eV": -5.71}}, "energies_eV": [{"distance_Å": 0.25, "r²SCAN": 10679.4, "LDA": 10662.0, "PBE0": 10675.7, "ωB97M-V": 10679.2, "Hartree–Fock": 10685.7, "ZBL": 11504.5, "Kr–C": 10747.2, "Molière": 10896.2}, {"distance_Å": 0.3, "r²SCAN": 6821.4, "LDA": 6806.8, "PBE0": 6818.9, "ωB97M-V": 6821.6, "Hartree–Fock": 6828.2, "ZBL": 7414.1, "Kr–C": 6922.7, "Molière": 7309.5}, {"distance_Å": 0.35, "r²SCAN": 4577.1, "LDA": 4564.2, "PBE0": 4574.9, "ωB97M-V": 4577.5, "Hartree–Fock": 4583.4, "ZBL": 4990.6, "Kr–C": 4647.2, "Molière": 5128.0}, {"distance_Å": 0.4, "r²SCAN": 3178.4, "LDA": 3166.9, "PBE0": 3176.5, "ωB97M-V": 3178.8, "Hartree–Fock": 3184.6, "ZBL": 3475.4, "Kr–C": 3220.5, "Molière": 3711.0}, {"distance_Å": 0.45, "r²SCAN": 2250.9, "LDA": 2241.2, "PBE0": 2249.5, "ωB97M-V": 2251.3, "Hartree–Fock": 2256.1, "ZBL": 2487.2, "Kr–C": 2289.7, "Molière": 2745.7}, {"distance_Å": 0.5, "r²SCAN": 1622.1, "LDA": 1613.8, "PBE0": 1621.0, "ωB97M-V": 1622.4, "Hartree–Fock": 1626.5, "MP2": 1623.6, "CCSD(T)": 1624.4, "ZBL": 1820.0, "Kr–C": 1662.9, "Molière": 2064.9}, {"distance_Å": 0.6, "r²SCAN": 895.3, "LDA": 889.0, "PBE0": 894.9, "ωB97M-V": 895.7, "Hartree–Fock": 899.5, "MP2": 896.6, "CCSD(T)": 897.4, "ZBL": 1026.6, "Kr–C": 923.2, "Molière": 1208.8}, {"distance_Å": 0.7, "r²SCAN": 528.5, "LDA": 523.3, "PBE0": 528.3, "ωB97M-V": 528.8, "Hartree–Fock": 532.8, "MP2": 529.9, "CCSD(T)": 530.7, "ZBL": 610.2, "Kr–C": 540.2, "Molière": 730.5}, {"distance_Å": 0.8, "r²SCAN": 321.9, "LDA": 317.3, "PBE0": 321.9, "ωB97M-V": 322.4, "Hartree–Fock": 326.9, "MP2": 323.5, "CCSD(T)": 324.3, "ZBL": 377.1, "Kr–C": 328.7, "Molière": 451.2}, {"distance_Å": 0.9, "r²SCAN": 197.4, "LDA": 193.6, "PBE0": 197.5, "ωB97M-V": 197.9, "Hartree–Fock": 202.3, "MP2": 198.7, "CCSD(T)": 199.5, "ZBL": 240.2, "Kr–C": 205.8, "Molière": 283.2}, {"distance_Å": 1.0, "r²SCAN": 120.9, "LDA": 117.6, "PBE0": 121.0, "ωB97M-V": 121.3, "Hartree–Fock": 125.6, "MP2": 121.5, "CCSD(T)": 122.5, "ZBL": 156.9, "Kr–C": 131.7, "Molière": 180.0}, {"distance_Å": 1.1, "r²SCAN": 73.52, "LDA": 70.65, "PBE0": 73.68, "ωB97M-V": 73.88, "Hartree–Fock": 77.97, "MP2": 73.68, "CCSD(T)": 74.69, "ZBL": 104.7, "Kr–C": 85.65, "Molière": 115.6}, {"distance_Å": 1.2, "r²SCAN": 43.81, "LDA": 40.92, "PBE0": 43.92, "ωB97M-V": 44.04, "Hartree–Fock": 48.51, "MP2": 43.41, "CCSD(T)": 44.49, "ZBL": 71.19, "Kr–C": 56.41, "Molière": 74.86}, {"distance_Å": 1.3, "r²SCAN": 24.8, "LDA": 22.13, "PBE0": 24.92, "ωB97M-V": 25.02, "Hartree–Fock": 29.64, "MP2": 24.19, "CCSD(T)": 25.32, "ZBL": 49.25, "Kr–C": 37.52, "Molière": 48.81}, {"distance_Å": 1.4, "r²SCAN": 12.77, "LDA": 10.26, "PBE0": 12.91, "ωB97M-V": 13.0, "Hartree–Fock": 17.63, "MP2": 12.03, "CCSD(T)": 13.2, "ZBL": 34.62, "Kr–C": 25.15, "Molière": 32.02}, {"distance_Å": 1.5, "r²SCAN": 5.176, "LDA": 2.786, "PBE0": 5.342, "ωB97M-V": 5.421, "Hartree–Fock": 10.1, "MP2": 4.332, "CCSD(T)": 5.54, "ZBL": 24.69, "Kr–C": 16.97, "Molière": 21.11}, {"distance_Å": 1.6, "r²SCAN": 0.476, "LDA": -1.815, "PBE0": 0.675, "ωB97M-V": 0.754, "Hartree–Fock": 5.49, "MP2": -0.452, "CCSD(T)": 0.794, "ZBL": 17.84, "Kr–C": 11.51, "Molière": 13.98}, {"distance_Å": 1.8, "r²SCAN": -3.771, "LDA": -5.918, "PBE0": -3.496, "ωB97M-V": -3.386, "Hartree–Fock": 1.284, "MP2": -4.859, "CCSD(T)": -3.54, "ZBL": 9.652, "Kr–C": 5.361, "Molière": 6.2}, {"distance_Å": 2.0, "r²SCAN": -4.454, "LDA": -6.517, "PBE0": -4.104, "ωB97M-V": -3.928, "Hartree–Fock": -0.303, "MP2": -5.732, "CCSD(T)": -4.341, "ZBL": 5.43, "Kr–C": 2.531, "Molière": 2.784}], "closest_approach": {"about": "The turning point of a head-on collision with that energy in the centre-of-mass frame, by interpolating each method's energies.", "values": [{"energy_eV": 1, "distance_Å": {"r²SCAN": 1.585, "LDA": 1.533, "PBE0": 1.591, "ωB97M-V": 1.593, "Hartree–Fock": 1.822, "MP2": 1.563, "CCSD(T)": 1.594, "ZBL": 2.652, "Kr–C": 2.251, "Molière": 2.259}, "formulas'_errors_in_%_of_r²SCAN's_distance": {"ZBL": 67.3, "Kr–C": 42.0, "Molière": 42.5}, "of_the_methods_but_Hartree–Fock": {"spread_in_%_of_r²SCAN's_distance": 3.9, "against_ZBL": "all stop the atoms closer together"}}, {"energy_eV": 3, "distance_Å": {"r²SCAN": 1.54, "LDA": 1.496, "PBE0": 1.543, "ωB97M-V": 1.545, "Hartree–Fock": 1.695, "MP2": 1.523, "CCSD(T)": 1.547, "ZBL": 2.219, "Kr–C": 1.954, "Molière": 1.981}, "formulas'_errors_in_%_of_r²SCAN's_distance": {"ZBL": 44.1, "Kr–C": 26.9, "Molière": 28.7}, "of_the_methods_but_Hartree–Fock": {"spread_in_%_of_r²SCAN's_distance": 3.3, "against_ZBL": "all stop the atoms closer together"}}, {"energy_eV": 10, "distance_Å": {"r²SCAN": 1.431, "LDA": 1.403, "PBE0": 1.433, "ωB97M-V": 1.434, "Hartree–Fock": 1.502, "MP2": 1.422, "CCSD(T)": 1.436, "ZBL": 1.788, "Kr–C": 1.636, "Molière": 1.682}, "formulas'_errors_in_%_of_r²SCAN's_distance": {"ZBL": 24.9, "Kr–C": 14.3, "Molière": 17.5}, "of_the_methods_but_Hartree–Fock": {"spread_in_%_of_r²SCAN's_distance": 2.3, "against_ZBL": "all stop the atoms closer together"}}, {"energy_eV": 30, "distance_Å": {"r²SCAN": 1.268, "LDA": 1.252, "PBE0": 1.268, "ωB97M-V": 1.269, "Hartree–Fock": 1.298, "MP2": 1.265, "CCSD(T)": 1.271, "ZBL": 1.442, "Kr–C": 1.356, "Molière": 1.416}, "formulas'_errors_in_%_of_r²SCAN's_distance": {"ZBL": 13.7, "Kr–C": 6.9, "Molière": 11.7}, "of_the_methods_but_Hartree–Fock": {"spread_in_%_of_r²SCAN's_distance": 1.5, "against_ZBL": "all stop the atoms closer together"}}, {"energy_eV": 100, "distance_Å": {"r²SCAN": 1.038, "LDA": 1.032, "PBE0": 1.039, "ωB97M-V": 1.039, "Hartree–Fock": 1.048, "MP2": 1.039, "CCSD(T)": 1.041, "ZBL": 1.112, "Kr–C": 1.064, "Molière": 1.133}, "formulas'_errors_in_%_of_r²SCAN's_distance": {"ZBL": 7.0, "Kr–C": 2.4, "Molière": 9.1}, "of_the_methods_but_Hartree–Fock": {"spread_in_%_of_r²SCAN's_distance": 0.9, "against_ZBL": "all stop the atoms closer together"}}, {"energy_eV": 300, "distance_Å": {"r²SCAN": 0.814, "LDA": 0.811, "PBE0": 0.814, "ωB97M-V": 0.815, "Hartree–Fock": 0.818, "MP2": 0.815, "CCSD(T)": 0.816, "ZBL": 0.85, "Kr–C": 0.819, "Molière": 0.887}, "formulas'_errors_in_%_of_r²SCAN's_distance": {"ZBL": 4.4, "Kr–C": 0.6, "Molière": 9.0}, "of_the_methods_but_Hartree–Fock": {"spread_in_%_of_r²SCAN's_distance": 0.6, "against_ZBL": "all stop the atoms closer together"}}, {"energy_eV": 1000, "distance_Å": {"r²SCAN": 0.58, "LDA": 0.579, "PBE0": 0.58, "ωB97M-V": 0.58, "Hartree–Fock": 0.581, "MP2": 0.581, "CCSD(T)": 0.581, "ZBL": 0.605, "Kr–C": 0.586, "Molière": 0.637}, "formulas'_errors_in_%_of_r²SCAN's_distance": {"ZBL": 4.2, "Kr–C": 0.9, "Molière": 9.8}, "of_the_methods_but_Hartree–Fock": {"spread_in_%_of_r²SCAN's_distance": 0.3, "against_ZBL": "all stop the atoms closer together"}}, {"energy_eV": 3000, "distance_Å": {"r²SCAN": 0.4082, "LDA": 0.4077, "PBE0": 0.4081, "ωB97M-V": 0.4082, "Hartree–Fock": 0.4085, "ZBL": 0.4215, "Kr–C": 0.4101, "Molière": 0.435}, "formulas'_errors_in_%_of_r²SCAN's_distance": {"ZBL": 3.3, "Kr–C": 0.5, "Molière": 6.6}, "of_the_methods_but_Hartree–Fock": {"spread_in_%_of_r²SCAN's_distance": 0.1, "against_ZBL": "all stop the atoms closer together"}}]}, "momentum_transfer_cross_section": {"about": "The classical scattering integral of 1 − cos θ over the impact area, at that energy in the centre-of-mass frame, by our own quadrature. A calculated curve counts only where it's positive, so the pair's attraction is left out. The nuclear stopping is the energy that the moving atom loses to one at rest, integrated over the impact area, and so is that area times half its loss in a head-on collision. It's for the elements' mean masses, and leaves out electronic stopping.", "values": [{"energy_eV": 100, "area_Å²": {"r²SCAN": 3.9, "LDA": 3.85, "PBE0": 3.9, "ωB97M-V": 3.91, "Hartree–Fock": 3.97, "MP2": 3.91, "CCSD(T)": 3.92, "ZBL": 4.54, "Kr–C": 4.13, "Molière": 4.62}, "formulas'_errors_in_%_of_r²SCAN's_area": {"ZBL": 16.4, "Kr–C": 5.8, "Molière": 18.4}, "nuclear_stopping": {"P on Ir": {"energy_in_the_laboratory_eV": 116, "eV_Å²": {"r²SCAN": 108.0, "ZBL": 126.0}}, "Ir on P": {"energy_in_the_laboratory_eV": 721, "eV_Å²": {"r²SCAN": 672.0, "ZBL": 783.0}}}}, {"energy_eV": 300, "area_Å²": {"r²SCAN": 2.5, "LDA": 2.48, "PBE0": 2.5, "ωB97M-V": 2.5, "Hartree–Fock": 2.51, "MP2": 2.51, "CCSD(T)": 2.51, "ZBL": 2.73, "Kr–C": 2.53, "Molière": 2.93}, "formulas'_errors_in_%_of_r²SCAN's_area": {"ZBL": 9.2, "Kr–C": 1.2, "Molière": 17.4}, "nuclear_stopping": {"P on Ir": {"energy_in_the_laboratory_eV": 348, "eV_Å²": {"r²SCAN": 208.0, "ZBL": 227.0}}, "Ir on P": {"energy_in_the_laboratory_eV": 2162, "eV_Å²": {"r²SCAN": 1290.0, "ZBL": 1410.0}}}}, {"energy_eV": 1000, "area_Å²": {"r²SCAN": 1.33, "LDA": 1.33, "PBE0": 1.33, "ωB97M-V": 1.33, "Hartree–Fock": 1.34, "MP2": 1.34, "CCSD(T)": 1.34, "ZBL": 1.44, "Kr–C": 1.34, "Molière": 1.6}, "formulas'_errors_in_%_of_r²SCAN's_area": {"ZBL": 7.7, "Kr–C": 0.8, "Molière": 19.6}, "nuclear_stopping": {"P on Ir": {"energy_in_the_laboratory_eV": 1161, "eV_Å²": {"r²SCAN": 370.0, "ZBL": 399.0}}, "Ir on P": {"energy_in_the_laboratory_eV": 7206, "eV_Å²": {"r²SCAN": 2300.0, "ZBL": 2480.0}}}}, {"energy_eV": 3000, "area_Å²": {"r²SCAN": 0.681, "LDA": 0.679, "PBE0": 0.681, "ωB97M-V": 0.681, "Hartree–Fock": 0.682, "ZBL": 0.73, "Kr–C": 0.689, "Molière": 0.799}, "formulas'_errors_in_%_of_r²SCAN's_area": {"ZBL": 7.2, "Kr–C": 1.1, "Molière": 17.3}, "nuclear_stopping": {"P on Ir": {"energy_in_the_laboratory_eV": 3483, "eV_Å²": {"r²SCAN": 567.0, "ZBL": 608.0}}, "Ir on P": {"energy_in_the_laboratory_eV": 21617, "eV_Å²": {"r²SCAN": 3520.0, "ZBL": 3770.0}}}}]}, "electronic_states": {"about": "In r²SCAN. The screening is the energy as a share of the bare nuclei's repulsion. The spin is the excess of electrons with one spin over those with the other, or 2S. Where S² is well over S(S + 1), the determinant mixes several spin states, and its spin needn't be the true ground state's. Other methods' spins are given where their lowest configuration's differs. A dipole is positive if the second atom's end is. The next configuration's energy is over the lowest's, and is given only where one that was run lies within 1 eV. It has to differ in its numbers of σ, π, δ or φ electrons, or of doubly filled orbitals.", "values": [{"distance_Å": 0.25, "screening": 0.161, "electrons": "34 σ, 38 π, 16 δ, 4 φ", "spin": 2, "S²": 2.01, "highest_filled_level_eV": -4.66, "dipole_D": -3.28, "starts_tried": 13}, {"distance_Å": 0.3, "screening": 0.123, "electrons": "33 σ, 39 π, 16 δ, 4 φ", "spin": 2, "S²": 2.01, "highest_filled_level_eV": -4.15, "dipole_D": -4.17, "next_configuration_eV": 0.88, "starts_tried": 15}, {"distance_Å": 0.35, "screening": 0.0963, "electrons": "33 σ, 39 π, 16 δ, 4 φ", "spin": 2, "S²": 2.01, "highest_filled_level_eV": -4.48, "dipole_D": -3.25, "next_configuration_eV": 0.48, "starts_tried": 15}, {"distance_Å": 0.4, "screening": 0.0764, "electrons": "34 σ, 38 π, 16 δ, 4 φ", "spin": 2, "S²": 2.01, "highest_filled_level_eV": -5.3, "dipole_D": -3.02, "starts_tried": 11}, {"distance_Å": 0.45, "screening": 0.0609, "electrons": "34 σ, 38 π, 16 δ, 4 φ", "spin": 2, "S²": 2.01, "highest_filled_level_eV": -5.46, "dipole_D": -2.37, "starts_tried": 10}, {"distance_Å": 0.5, "screening": 0.0488, "electrons": "34 σ, 38 π, 16 δ, 4 φ", "spin": 2, "S²": 2.01, "highest_filled_level_eV": -5.82, "dipole_D": -1.86, "starts_tried": 10}, {"distance_Å": 0.6, "screening": 0.0323, "electrons": "33 σ, 39 π, 16 δ, 4 φ", "spin": 2, "S²": 2.01, "highest_filled_level_eV": -5.22, "dipole_D": 0.52, "next_configuration_eV": 0.05, "starts_tried": 11}, {"distance_Å": 0.7, "screening": 0.0222, "electrons": "33 σ, 39 π, 16 δ, 4 φ", "spin": 2, "S²": 2.01, "highest_filled_level_eV": -5.24, "dipole_D": 1.52, "next_configuration_eV": 0.11, "starts_tried": 11}, {"distance_Å": 0.8, "screening": 0.0155, "electrons": "34 σ, 38 π, 16 δ, 4 φ", "spin": 2, "S²": 2.01, "highest_filled_level_eV": -5.63, "dipole_D": 1.71, "next_configuration_eV": 0.85, "starts_tried": 11}, {"distance_Å": 0.9, "screening": 0.0107, "electrons": "34 σ, 38 π, 16 δ, 4 φ", "spin": 2, "S²": 2.02, "highest_filled_level_eV": -5.1, "dipole_D": 3.2, "starts_tried": 16}, {"distance_Å": 1.0, "screening": 0.00727, "electrons": "35 σ, 37 π, 16 δ, 4 φ", "spin": 2, "S²": 2.01, "highest_filled_level_eV": -4.58, "dipole_D": -1.38, "next_configuration_eV": 0.19, "starts_tried": 15}, {"distance_Å": 1.1, "screening": 0.00486, "electrons": "35 σ, 37 π, 16 δ, 4 φ", "spin": 2, "S²": 2.01, "highest_filled_level_eV": -4.36, "dipole_D": -0.93, "next_configuration_eV": 0.65, "starts_tried": 12}, {"distance_Å": 1.2, "screening": 0.00316, "electrons": "36 σ, 36 π, 16 δ, 4 φ", "spin": 0, "S²": 0.0, "highest_filled_level_eV": -4.61, "dipole_D": -1.8, "spin_in_other_methods": {"Hartree–Fock": 2}, "next_configuration_eV": 0.55, "starts_tried": 19}, {"distance_Å": 1.3, "screening": 0.00194, "electrons": "36 σ, 36 π, 16 δ, 4 φ", "spin": 0, "S²": 0.0, "highest_filled_level_eV": -5.12, "dipole_D": -1.07, "starts_tried": 18}, {"distance_Å": 1.4, "screening": 0.00108, "electrons": "36 σ, 36 π, 16 δ, 4 φ", "spin": 0, "S²": 0.0, "highest_filled_level_eV": -5.37, "dipole_D": -0.66, "starts_tried": 18}, {"distance_Å": 1.5, "screening": 0.000467, "electrons": "36 σ, 36 π, 16 δ, 4 φ", "spin": 0, "S²": 0.0, "highest_filled_level_eV": -5.48, "dipole_D": -0.42, "starts_tried": 18}, {"distance_Å": 1.6, "screening": 4.58e-05, "electrons": "36 σ, 36 π, 16 δ, 4 φ", "spin": 0, "S²": 0.0, "highest_filled_level_eV": -5.4, "dipole_D": -0.27, "starts_tried": 25}, {"distance_Å": 1.8, "screening": -0.000408, "electrons": "36 σ, 36 π, 16 δ, 4 φ", "spin": 0, "S²": 0.0, "highest_filled_level_eV": -5.2, "dipole_D": -0.07, "spin_in_other_methods": {"Hartree–Fock": 2}, "next_configuration_eV": 0.81, "starts_tried": 25}, {"distance_Å": 2.0, "screening": -0.000536, "electrons": "36 σ, 36 π, 16 δ, 4 φ", "spin": 0, "S²": 0.0, "highest_filled_level_eV": -5.11, "dipole_D": 0.09, "spin_in_other_methods": {"Hartree–Fock": 4}, "next_configuration_eV": 0.26, "starts_tried": 32}]}, "convergence_with_the_basis": [{"distance_Å": 0.4, "r²SCAN_eV": {"double_zeta": 3206.8, "triple_zeta": 3178.4, "quadruple_zeta": 3174.4}, "triple_over_quadruple_in_%": 0.1}, {"distance_Å": 0.8, "r²SCAN_eV": {"double_zeta": 326.8, "triple_zeta": 321.9, "quadruple_zeta": 321.0}, "triple_over_quadruple_in_%": 0.3}, {"distance_Å": 1.3, "r²SCAN_eV": {"double_zeta": 25.62, "triple_zeta": 24.8, "quadruple_zeta": 24.65}, "triple_over_quadruple_in_%": 0.6}, {"distance_Å": 1.5, "r²SCAN_eV": {"double_zeta": 5.677, "triple_zeta": 5.176, "quadruple_zeta": 5.11}, "triple_over_quadruple_in_%": 1.3}], "against_VASP": {"about": "How close VASP's PAW files can come. These are other runs than those above: r²SCAN without spin and with Fermi smearing of 0.3 eV, for the pair and its atoms, so that both codes treat spin and occupations alike. The values are free energies. VASP had its PBE-made files, a cubic box of 11 Å and the stated cutoff. Its error is against PySCF with all electrons, and includes those of its frozen cores, its overlapping spheres, its cutoff and its box, and that of PySCF's basis. The box's reached 3.5% in tests with Cs, at 3 eV. VASP's error is given as a percentage only where the all-electron repulsion is over 3 eV. A null is a run that didn't converge or finish, as VASP's may not where its spheres overlap far.", "values": [{"distance_Å": 0.9, "all_electrons_eV": 195.7, "VASP_eV": {"P and Ir at 400 eV": 101.5, "P_h and Ir_sv_GW at 900 eV": 163.9}, "error_in_%": {"P and Ir at 400 eV": -48.1, "P_h and Ir_sv_GW at 900 eV": -16.2}}, {"distance_Å": 1.0, "all_electrons_eV": 118.9, "VASP_eV": {"P and Ir at 400 eV": 69.77, "P_h and Ir_sv_GW at 900 eV": 104.9}, "error_in_%": {"P and Ir at 400 eV": -41.3, "P_h and Ir_sv_GW at 900 eV": -11.7}}, {"distance_Å": 1.1, "all_electrons_eV": 71.53, "VASP_eV": {"P and Ir at 400 eV": 47.52, "P_h and Ir_sv_GW at 900 eV": 65.76}, "error_in_%": {"P and Ir at 400 eV": -33.6, "P_h and Ir_sv_GW at 900 eV": -8.1}}, {"distance_Å": 1.2, "all_electrons_eV": 41.78, "VASP_eV": {"P and Ir at 400 eV": 31.32, "P_h and Ir_sv_GW at 900 eV": 39.63}, "error_in_%": {"P and Ir at 400 eV": -25.0, "P_h and Ir_sv_GW at 900 eV": -5.1}}, {"distance_Å": 1.3, "all_electrons_eV": 22.87, "VASP_eV": {"P and Ir at 400 eV": 19.04, "P_h and Ir_sv_GW at 900 eV": 22.19}, "error_in_%": {"P and Ir at 400 eV": -16.7, "P_h and Ir_sv_GW at 900 eV": -2.9}}, {"distance_Å": 1.4, "all_electrons_eV": 10.85, "VASP_eV": {"P and Ir at 400 eV": 9.792, "P_h and Ir_sv_GW at 900 eV": 10.67}, "error_in_%": {"P and Ir at 400 eV": -9.8, "P_h and Ir_sv_GW at 900 eV": -1.7}}, {"distance_Å": 1.5, "all_electrons_eV": 3.249, "VASP_eV": {"P and Ir at 400 eV": 3.142, "P_h and Ir_sv_GW at 900 eV": 3.195}, "error_in_%": {"P and Ir at 400 eV": -3.3, "P_h and Ir_sv_GW at 900 eV": -1.7}}, {"distance_Å": 1.6, "all_electrons_eV": -1.474, "VASP_eV": {"P and Ir at 400 eV": -1.33, "P_h and Ir_sv_GW at 900 eV": -1.496}}, {"distance_Å": 1.8, "all_electrons_eV": -5.815, "VASP_eV": {"P and Ir at 400 eV": -5.679, "P_h and Ir_sv_GW at 900 eV": -5.817}}, {"distance_Å": 2.0, "all_electrons_eV": -6.662, "VASP_eV": {"P and Ir at 400 eV": -6.589, "P_h and Ir_sv_GW at 900 eV": -6.655}}, {"distance_Å": 2.2, "all_electrons_eV": -6.099, "VASP_eV": {"P and Ir at 400 eV": -6.053, "P_h and Ir_sv_GW at 900 eV": -6.09}}]}, "run_times": ["a free atom's levels in PySCF, in r²SCAN and then Hartree–Fock, to choose its frozen core, 2 runs (1 atoms): 3 to 10 s each on 16 vCPUs (AMD EPYC).", "all-electron runs of a free atom in PySCF: a search of its configurations in r²SCAN, and then LDA, PBE0, ωB97M-V, Hartree–Fock, MP2 and CCSD(T), 2 runs (1 atoms): 6 to 340 s each on 16 vCPUs (AMD EPYC).", "all-electron runs of the pair at each distance in PySCF: a search of its configurations in r²SCAN, and then LDA, PBE0, ωB97M-V, Hartree–Fock, MP2 and CCSD(T) (2 atoms): 3,150 s on 32 vCPUs (AMD EPYC).", "a search of the pair's configurations, in all-electron Hartree–Fock in PySCF (2 atoms): 2,812 s on 16 vCPUs (Intel Xeon).", "all-electron runs of a free atom in PySCF, from each high-spin filling of its s and d orbitals: r²SCAN, LDA, PBE0, ωB97M-V, Hartree–Fock, MP2 and CCSD(T) (1 atoms): 779 s on 16 vCPUs (AMD EPYC).", "all-electron r²SCAN single points without spin in PySCF, of the pair and its atoms (2 atoms): 194 s on 16 vCPUs (AMD EPYC)."]}